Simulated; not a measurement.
{"formula": "Ag7PbP3S12", "space_group": "P2_1/c", "property": "cell", "units": {"volume": "Å³ per atom", "a": "Å", "b": "Å", "c": "Å", "β": "degrees"}, "notes": ["A calculated cell leaves out zero-point and thermal expansion, unless its method names them.", "The starting structure is a measured one from the Crystallography Open Database, with 92 atoms in the primitive cell.", "A method without structure_from relaxed the crystal itself. Its time sums all of its runs on this crystal, with any search of magnetic orders. A method with structure_from starts from that ground state, whose runs its time leaves out, and so does one with relaxed_again_from, which then relaxes the crystal by its own method. Runs on elements and free atoms, which many crystals share, are mostly left out too. Machines differ, so like runs' times can differ severalfold. K-points are counted before symmetry."], "caution": "Some of these results are doubtful; see the notes after them.", "calculated": {"the local density approximation": [{"method": "LDA", "program": "our DFT code", "values": {"volume": 19.92, "a": 10.527, "b": 9.611, "c": 20.711, "β": 119}, "vCPU_hours": 2.8, "longest_run": "Our DFT code, LDA single point with band energies (92 atoms, 8 k-points, bands at 38 k-points): 2.9 min on 16 vCPUs (Intel Xeon)"}], "GGAs": [{"method": "AM05", "program": "VASP 6.6.1", "values": {"volume": 21.31, "a": 10.755, "b": 9.858, "c": 21.176, "β": 119.17}}, {"method": "BLYP", "program": "our DFT code", "caution": "Some of these results are doubtful; see the notes after them.", "values": {"volume": 25.7, "a": 11.294, "b": 10.565, "c": 22.968, "β": 120.37}, "vCPU_hours": 4.0, "longest_run": "Our DFT code, BLYP relaxation (92 atoms, 8 k-points, 15 steps): 7.0 min on 16 vCPUs (Intel Xeon)"}, {"method": "PBE", "program": "VASP 6.6.1", "caution": "Some of these results are doubtful; see the notes after them.", "values": {"volume": 22.96, "a": 10.998, "b": 10.141, "c": 21.764, "β": 119.51}}, {"method": "PBE", "program": "our DFT code", "caution": "Some of these results are doubtful; see the notes after them.", "values": {"volume": 22.96, "a": 11.002, "b": 10.14, "c": 21.757, "β": 119.51}, "vCPU_hours": 1.9, "longest_run": "Our DFT code, PBE relaxation (92 atoms, 4 k-points, 8 steps): 88 s on 16 vCPUs (AMD EPYC)"}, {"method": "PBEsol", "program": "our DFT code", "values": {"volume": 20.78, "a": 10.679, "b": 9.756, "c": 20.991, "β": 119.05}, "vCPU_hours": 3.1, "longest_run": "Our DFT code, PBEsol relaxation (92 atoms, 8 k-points, 8 steps): 3.0 min on 16 vCPUs (Intel Xeon)"}, {"method": "PBEsol", "program": "VASP 6.6.1", "values": {"volume": 20.8, "a": 10.68, "b": 9.755, "c": 21.001, "β": 119.01}}, {"method": "revPBE", "program": "our DFT code", "caution": "Some of these results are doubtful; see the notes after them.", "values": {"volume": 24.64, "a": 11.152, "b": 10.381, "c": 22.632, "β": 120.11}, "vCPU_hours": 2.5, "longest_run": "Our DFT code, revPBE single point with band energies (92 atoms, 4 k-points, bands at 38 k-points): 2.5 min on 16 vCPUs (AMD EPYC)"}, {"method": "RPBE", "program": "our DFT code", "caution": "Some of these results are doubtful; see the notes after them.", "values": {"volume": 25.3, "a": 11.231, "b": 10.478, "c": 22.91, "β": 120.32}, "vCPU_hours": 4.2, "longest_run": "Our DFT code, RPBE relaxation (92 atoms, 8 k-points, 13 steps): 3.6 min on 16 vCPUs (Intel Xeon)"}], "GGAs with dispersion forces": [{"method": "BEEF-vdW", "program": "VASP 6.6.1", "caution": "Some of these results are doubtful; see the notes after them.", "values": {"volume": 23.54, "a": 11.148, "b": 10.156, "c": 21.935, "β": 119.29}}, {"method": "optB86b-vdW", "program": "VASP 6.6.1", "values": {"volume": 21.31, "a": 10.806, "b": 9.769, "c": 21.224, "β": 118.94}}, {"method": "optB88-vdW", "program": "VASP 6.6.1", "values": {"volume": 21.92, "a": 10.924, "b": 9.864, "c": 21.413, "β": 119.09}}, {"method": "PBE+D3", "program": "our DFT code", "values": {"volume": 20.91, "a": 10.729, "b": 9.73, "c": 21.049, "β": 118.92}, "vCPU_hours": 2.9, "longest_run": "Our DFT code, PBE+D3 relaxation (92 atoms, 8 k-points, 8 steps): 3.0 min on 16 vCPUs (Intel Xeon)"}, {"method": "rev-vdW-DF2", "program": "VASP 6.6.1", "values": {"volume": 21.46, "a": 10.832, "b": 9.804, "c": 21.253, "β": 118.98}}, {"method": "revPBE+D3", "program": "our DFT code", "values": {"volume": 20.31, "a": 10.653, "b": 9.583, "c": 20.864, "β": 118.68}, "vCPU_hours": 3.0, "longest_run": "Our DFT code, revPBE+D3 single point (92 atoms, 8 k-points, spin-polarised): 3.8 min on 16 vCPUs (Intel Xeon)"}, {"method": "rVV10", "program": "VASP 6.6.1", "values": {"volume": 22.24, "a": 10.979, "b": 9.925, "c": 21.492, "β": 119.1}}, {"method": "vdW-DF-cx", "program": "VASP 6.6.1", "values": {"volume": 20.85, "a": 10.712, "b": 9.689, "c": 21.086, "β": 118.8}}, {"method": "vdW-DF2", "program": "VASP 6.6.1", "caution": "Some of these results are doubtful; see the notes after them.", "values": {"volume": 24.86, "a": 11.388, "b": 10.343, "c": 22.326, "β": 119.56}}, {"method": "vdW-DF3-opt2", "program": "VASP 6.6.1", "values": {"volume": 21.26, "a": 10.796, "b": 9.77, "c": 21.193, "β": 118.96}}], "meta-GGAs": [{"method": "LAK", "program": "VASP 6.6.1", "caution": "Some of these results are doubtful; see the notes after them.", "values": {"volume": 23.68, "a": 11.141, "b": 10.249, "c": 21.851, "β": 119.2}}, {"method": "MS2", "program": "VASP 6.6.1", "values": {"volume": 21.51, "a": 10.75, "b": 9.776, "c": 21.496, "β": 118.85}}, {"method": "OFR2", "program": "VASP 6.6.1", "values": {"volume": 21.16, "a": 10.77, "b": 9.769, "c": 21.16, "β": 119.02}}, {"method": "revTPSS", "program": "VASP 6.6.1", "caution": "Some of these results are doubtful; see the notes after them.", "values": {"volume": 21.29, "a": 10.674, "b": 9.731, "c": 21.423, "β": 118.31}}, {"method": "r²SCAN", "program": "our DFT code", "values": {"volume": 21.9, "a": 10.866, "b": 9.927, "c": 21.347, "β": 118.97}, "vCPU_hours": 2.9, "longest_run": "Our DFT code, r²SCAN relaxation (92 atoms, 8 k-points, 8 steps): 3.5 min on 16 vCPUs (Intel Xeon)"}, {"method": "r²SCAN", "program": "VASP 6.6.1", "values": {"volume": 21.88, "a": 10.866, "b": 9.925, "c": 21.338, "β": 119}}, {"method": "r²SCAN+D3", "program": "our DFT code", "values": {"volume": 21.18, "a": 10.769, "b": 9.771, "c": 21.141, "β": 118.86}, "vCPU_hours": 3.0, "longest_run": "Our DFT code, r²SCAN+D3 single point with band energies (92 atoms, 8 k-points, bands at 23 k-points): 3.1 min on 16 vCPUs (Intel Xeon)"}, {"method": "r²SCAN+D4", "program": "our DFT code", "values": {"volume": 21.45, "a": 10.783, "b": 9.854, "c": 21.184, "β": 118.73}, "vCPU_hours": 2.4, "longest_run": "Our DFT code, r²SCAN+D4 relaxation (92 atoms, 8 k-points, 7 steps): 2.0 min on 16 vCPUs (AMD EPYC)"}, {"method": "r²SCAN+rVV10", "program": "our DFT code", "values": {"volume": 21.23, "a": 10.776, "b": 9.77, "c": 21.185, "β": 118.89}, "vCPU_hours": 3.8, "longest_run": "Our DFT code, r²SCAN+rVV10 single point with band energies (92 atoms, 8 k-points, bands at 39 k-points): 3.1 min on 16 vCPUs (AMD EPYC)"}, {"method": "r²SCAN-L", "program": "VASP 6.6.1", "values": {"volume": 22.07, "a": 10.909, "b": 9.933, "c": 21.424, "β": 118.99}}, {"method": "SCAN", "program": "VASP 6.6.1", "values": {"volume": 21.66, "a": 10.835, "b": 9.868, "c": 21.299, "β": 118.97}}], "hybrid functionals": [{"method": "B3LYP", "program": "our DFT code", "caution": "Some of these results are doubtful; see the notes after them.", "values": {"volume": 24.9, "a": 11.175, "b": 10.472, "c": 22.582, "β": 119.89}, "vCPU_hours": 8.9, "longest_run": "Our DFT code, B3LYP relaxation (92 atoms, 2 k-points, 14 steps): 9.0 min on 32 vCPUs (Intel Xeon)"}, {"method": "HSE06", "program": "our DFT code", "caution": "Some of these results are doubtful; see the notes after them.", "values": {"volume": 22.77, "a": 10.93, "b": 10.155, "c": 21.604, "β": 119.14}, "vCPU_hours": 8.1, "longest_run": "Our DFT code, r²SCAN single point with band energies (92 atoms, 9 k-points, bands at 38 k-points): 6.1 min on 16 vCPUs (Intel Xeon)"}, {"method": "HSE06+D3", "program": "our DFT code", "values": {"volume": 20.66, "a": 10.667, "b": 9.733, "c": 20.88, "β": 118.72}, "vCPU_hours": 7.3, "longest_run": "Our DFT code, r²SCAN+rVV10 single point with band energies (92 atoms, 8 k-points, bands at 39 k-points): 3.5 min on 16 vCPUs (Intel Xeon)"}, {"method": "HSEsol", "program": "our DFT code", "caution": "Some of these results are doubtful; see the notes after them.", "values": {"volume": 21.42, "a": 10.738, "b": 9.918, "c": 21.166, "β": 119.05}, "vCPU_hours": 139, "longest_run": "Our DFT code, HSEsol single point with band energies (92 atoms, 4 k-points, bands at 2 k-points): 2.3 h on 32 vCPUs (Intel Xeon)"}, {"method": "PBE0", "program": "our DFT code", "caution": "Some of these results are doubtful; see the notes after them.", "values": {"volume": 22.69, "a": 10.917, "b": 10.14, "c": 21.585, "β": 119.12}, "vCPU_hours": 9.4, "longest_run": "Our DFT code, PBE0 relaxation (92 atoms, 2 k-points, 10 steps): 7.5 min on 32 vCPUs (AMD EPYC)"}, {"method": "r²SCAN0", "program": "our DFT code", "caution": "Some of these results are doubtful; see the notes after them.", "values": {"volume": 22.22, "a": 10.866, "b": 10.039, "c": 21.399, "β": 118.85}, "vCPU_hours": 12, "longest_run": "Our DFT code, r²SCAN0 single point with band energies (92 atoms, 4 k-points, bands at 2 k-points): 8.8 min on 32 vCPUs (AMD EPYC)"}, {"method": "r²SCANh", "program": "our DFT code", "values": {"volume": 22.01, "a": 10.858, "b": 9.976, "c": 21.347, "β": 118.89}, "vCPU_hours": 7.5, "longest_run": "Our DFT code, r²SCANh relaxation (92 atoms, 2 k-points, 8 steps): 3.9 min on 32 vCPUs (Intel Xeon)"}]}, "without_a_value": [{"methods": ["HSE06 in VASP"], "why": "It gave no result. It was stopped before it finished."}, {"methods": ["r²SCAN in ABINIT"], "why": "It gave no result. The electrons did not reach self-consistency."}], "notes_on_the_results": {"notes_on_several_methods": [{"methods": ["BLYP", "PBE", "revPBE", "RPBE", "BEEF-vdW", "vdW-DF2", "LAK", "revTPSS", "B3LYP", "HSE06", "HSEsol", "PBE0", "r²SCAN0"], "note": "Its relaxation moved far from the starting structure, so its bonding may differ from the real crystal's."}]}}